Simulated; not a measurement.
{"formula": "CaLaRhPd", "space_group": "Amm2", "property": "plasma frequency and Fermi velocity", "method": {"name": "r²SCAN", "program": "The DFT code and BoltzTraP2 26.3.1", "known_error": "In our tests on 28 metals, its plasma frequencies missed the measured ones by 13% in the median and were mostly too high, most of all in the magnets Fe and FeSn, at 1.7 and 2.6 times the measured."}, "notes": ["BoltzTraP2 interpolated the bands from 6786 irreducible k-points. The sums over the Fermi surface are at 300 K, without spin–orbit coupling. The plasma frequency is Drude's, unscreened. All electrons are taken to have one mean free path λ, which isn't calculated. Correlations that make electrons heavier are left out."], "values": {"plasma_frequency_eV": 1.91, "rms_fermi_velocity_1e5_m_per_s": 4.55, "resistivity_times_mean_free_path_1e-16_ohm_m2": 65.2, "lowest_plasma_frequency_eV": 1.46, "highest_plasma_frequency_eV": 2.53, "resistivity_times_mean_free_path_along_best_axis_1e-16_ohm_m2": 39.2, "resistivity_times_mean_free_path_along_worst_axis_1e-16_ohm_m2": 110}, "structure": {"cell": {"a": 4.17, "b": 3.981, "c": 11.292}, "sites": [["Ca", "2a", 0, 0, 0], ["La", "2b", 0.5, 0, 0.2786], ["Rh", "2a", 0, 0, 0.7243], ["Pd", "2b", 0.5, 0, 0.5598]], "relaxed_in": "r²SCAN", "starting_structure": "a calculated one from the Alexandria database"}, "ground_state": {"method": "r²SCAN", "program": "dft", "energy_above_hull_meV_per_atom": 36, "magnetic_order": "none"}, "notes_on_the_results": {"notes": ["The plasma frequency is 2.53 eV along a, 1.57 along b and 1.46 along c, with a root mean square of 1.91. On their own k-mesh, these sums have 0.16 states per eV and atom at the Fermi level.", "The resistivity times λ is 39.2 × 10⁻¹⁶ Ω m² along a, 87.7 along b and 110 along c, with a harmonic mean of 65.2."]}, "run_times": {"this_property": ["r²SCAN single point with band energies, 6 runs (4 atoms, 480 k-points): from 25 s (bands at 149 k-points) to 41 s (bands at 320 k-points) on 4 vCPUs, summing to 3.1 min.", "r²SCAN single point with band energies, 5 runs (4 atoms, 480 k-points): from 13 s (bands at 904 k-points) to 25 s (bands at 2,262 k-points) on 16 vCPUs (AMD EPYC), summing to 1.7 min.", "BoltzTraP2, band interpolation and Boltzmann transport, 4 runs (4 atoms, 3 bands): from 4 s (149 irreducible k-points) to 42 s (2,412 irreducible k-points) on 4 vCPUs (AMD EPYC), summing to 59 s.", "BoltzTraP2, band interpolation and Boltzmann transport (4 atoms, 3 bands, 6,786 irreducible k-points): 2.5 min on 32 vCPUs (AMD EPYC).", "Together these used 2.0 vCPU-hours."]}}